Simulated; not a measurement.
{"property": "adsorption energy", "adsorbate": "In(iPr-fmd)3", "adsorbate_name": "tris(N,N'-diisopropylformamidinato)indium", "adsorbate_formula": "C21H45InN6", "surface": "α-cristobalite SiO₂(101) with 4.9 single silanols per nm²", "series": ["Adsorption of compounds of In on α-cristobalite SiO₂(101) with 4.9 single silanols per nm², changing the ligands"], "definition": "The energy of the slab with one adsorbate, less those of the relaxed clean slab and the free adsorbate, so that a negative one means binding. It has no zero-point, thermal or spin–orbit term.", "method": "Plane-wave PAW DFT, with a dipole correction and Gaussian smearing of 0.01 eV, extrapolated to none. r²SCAN+rVV10 relaxed the slabs at a cutoff of 570 eV with the Γ point. rev-vdW-DF2, RPBE-D3, HSE06-D3 and ωB97M-V are self-consistent single points on those structures, at 510 eV (570 for ωB97M-V). D3 is the dftd3 library's, with zero damping for RPBE and Becke–Johnson damping for HSE06. The free adsorbate is in a box, at Γ, relaxed from a conformer that the learned potential OrbMol chose. The DFT code's cutoffs are the middle of a smooth edge, and its single points have its search for lower electronic states. The slab's runs have no spin, and that with the adsorbate was tested for a magnetic state.", "slab": "The slab was cut from the bulk crystal, with two sheets of tetrahedra. Its lowest layers are held at the bulk's places, and their cut bonds are capped with H. Its top was annealed with the learned potential PET-MAD-S 1.6, and r²SCAN+rVV10 then chose among several forms. Its cell has 64 O, 32 Si and 16 H, and one adsorbate on one side, which is 0.61 per nm².", "search": "The learned potential PET-MAD with D3 and another learned potential proposed poses from 240 starts and 48 further moves. DFT took a few steps in 10 trials, and went on to relax 3. The search was for the whole molecule, and didn't look for its reactions, whose products may lie much lower. Starts were put in contact, so a barrier may lie between the gas and a structure here.", "known_errors": "Against 14 measured energies of small molecules on hydroxylated silica, r²SCAN+rVV10 failed our check. It missed them by 0.51 eV on average (95% of their mean), mostly binding too strongly, and changes between like cases by 0.30 eV (326%). The other methods' errors in the energies were 83% in rev-vdW-DF2, 78% in RPBE-D3, 101% in HSE06-D3 and 93% in ωB97M-V. All but one of those cases set a powder against the best site of a small patch of glass, which has deep hollows and strained Si. They leave out additions across a Si–O bond, by a rule made after the first results. On quartz, the one crystal, r²SCAN+rVV10's error was 5%. None of those adsorbates had In. In 76 adsorptions of molecules on silicon and, less often, its oxide and nitride, mostly weak ones, the mean differences from our values corrected to CCSD(T) were 8% (0.05 eV) for r²SCAN+rVV10, 10% for rev-vdW-DF2, 12% for ωB97M-V, 15% for RPBE-D3 and 17% for HSE06-D3. In 70 random cases, two searches that were at least as thorough as this one differed by over 0.05 eV in five (by up to 1.2 eV, or about 50%), and in a sixth only one of them found a minimum with the molecule whole. So a lower structure is missed in a few per cent or more. In 25 cases, 1.3 to 2 times the area moved the energy by 0.02 eV on average (1%), and 0.19 at most. In 27 cases on nine crystalline faces, a slab half as thick again moved it by 0.01 eV on average (1%) and 0.08 at most, but on rutile TiO₂(110) the thickness moved it by up to 0.3 eV (12%).", "adsorption_energy_eV": {"r²SCAN+rVV10": -1.12, "rev-vdW-DF2": -0.93, "RPBE-D3": -1.01, "HSE06-D3": -1.12, "ωB97M-V": -1.18}, "agreement": "The 5 functionals agree on the sign. They span 0.25 eV, or 22% of r²SCAN+rVV10's value.", "log10_of_the_desorption_rate_per_s": {"about": "Only an estimate, which takes the binding energy for the barrier. Its prefactor of 1e16 per second is assumed, and could be off by two or three powers of ten. Each 0.1 eV of error in the energy is about another, and r²SCAN+rVV10 mostly binds too strongly, so the true rate is probably higher, and may lie outside the range. A reaction may come first.", "150 °C": {"r²SCAN+rVV10": 3, "range_over_the_functionals": [2, 5]}, "300 °C": {"r²SCAN+rVV10": 6, "range_over_the_functionals": [6, 8]}}, "in_r²SCAN+rVV10": {"geometry": {"about": "A bond here is a distance within 0.4 Å of the sum of two covalent radii, or 0.3 Å with H.", "binding": "No atom of it is within bonding distance of the surface. It accepts 1 hydrogen bond.", "hydrogen_bonds_ang": [{"surface O–H···N": 1.71}], "height_of_its_lowest_C_over_the_outermost_O_ang": 1.33, "its_most_changed_bonds_free_and_adsorbed_ang": {"In–N": [[2.264, 2.316], [2.258, 2.297], [2.27, 2.245], [2.268, 2.29]], "C–N": [[1.447, 1.472], [1.313, 1.337], [1.449, 1.463], [1.317, 1.304]]}, "largest_move_in_the_slab_but_for_H_ang": {"O": 0.26}, "shortest_distance_to_its_periodic_images_ang": 4.64}, "parts_of_the_energy_eV": {"straining_the_slab": 0.21, "straining_the_adsorbate": 0.39, "between_its_periodic_images_without_the_slab": -0.05, "joining_the_two_in_those_shapes": -1.67}, "rVV10's_term_within_the_whole_eV": -0.8, "bader_charges_e": {"net_on_the_adsorbate's_atoms": 0.08, "at_its_closest_bonds_before_and_after": {"surface H (which had bonds to 1 O)": [0.62, 0.63], "adsorbate N (which had bonds to 2 C and 1 In)": [-1.33, -1.3]}}, "dipole_of_the_free_adsorbate_debye": 0.36, "shift_of_the_vacuum_level_on_adsorption_eV": -0.57, "other_relaxed_structures": [{"binding": "No atom of it is within bonding distance of the surface. It accepts 1 hydrogen bond.", "energy_from_the_same_zero_eV": -0.95}, {"binding": "No atom of it is within bonding distance of the surface, and it has no ordinary hydrogen bond.", "energy_from_the_same_zero_eV": -0.83}], "structure": {"about": "In Å, from the slab's nearest atom, with z along the outward normal.", "cell_ang": [[12.857, 0.0, 0.0], [-2.052, 12.692, 0.0], [0.0, 0.0, 32.0]], "adsorbate": ["In 0.51 0.42 3.06", "C 2.72 -2.84 3.78", "C 2.86 -2.19 2.41", "C 4.16 -1.40 2.32", "N 1.71 -1.32 2.17", "C 0.70 -1.73 1.47", "N -0.37 -0.93 1.39", "C -1.65 -1.43 0.87", "C -2.67 -0.31 1.03", "C -2.13 -2.70 1.55", "H 3.59 -3.46 4.00", "H 2.64 -2.07 4.55", "H 1.83 -3.47 3.83", "H 2.87 -2.97 1.64", "H 5.02 -2.07 2.45", "H 4.26 -0.90 1.36", "H 4.20 -0.65 3.10", "H 0.72 -2.71 0.96", "H -1.55 -1.65 -0.20", "H -3.65 -0.62 0.68", "H -2.74 -0.04 2.09", "H -2.36 0.59 0.49", "H -2.31 -2.53 2.61", "H -1.42 -3.52 1.45", "H -3.08 -3.02 1.10", "C -0.98 -3.04 5.08", "C -1.47 -1.59 5.20", "C -2.05 -1.33 6.59", "N -0.43 -0.66 4.80", "C 0.46 -0.17 5.64", "N 1.42 0.57 5.13", "C 2.31 1.33 5.99", "C 2.04 2.83 5.82", "C 3.76 0.99 5.69", "H -0.18 -3.22 5.80", "H -1.79 -3.75 5.27", "H -0.58 -3.23 4.08", "H -2.29 -1.45 4.48", "H -1.32 -1.56 7.38", "H -2.35 -0.29 6.70", "H -2.92 -1.97 6.76", "H 0.41 -0.34 6.72", "H 2.10 1.06 7.03", "H 2.70 3.42 6.45", "H 2.20 3.11 4.77", "H 1.00 3.06 6.07", "H 4.44 1.57 6.33", "H 4.00 1.23 4.65", "H 3.95 -0.07 5.85", "C -2.60 2.04 4.63", "C -1.93 2.95 3.61", "C -2.89 3.33 2.49", "N -0.74 2.28 3.08", "C 0.20 3.00 2.50", "N 1.28 2.36 2.09", "C 2.41 3.03 1.44", "C 3.71 2.52 2.05", "C 2.36 4.55 1.50", "H -1.91 1.80 5.44", "H -2.90 1.10 4.17", "H -3.49 2.53 5.05", "H -1.62 3.87 4.12", "H -3.77 3.85 2.88", "H -2.39 4.00 1.78", "H -3.23 2.45 1.95", "H 0.09 4.08 2.38", "H 2.40 2.74 0.38", "H 4.56 2.85 1.44", "H 3.72 1.44 2.08", "H 3.83 2.92 3.06", "H 1.49 4.96 0.99", "H 2.36 4.90 2.54", "H 3.25 4.95 1.01"], "nearest_atoms_of_the_slab": ["H 0.00 0.00 0.00", "H -2.65 3.45 -0.46", "O 3.62 0.58 -0.44", "H 0.07 2.86 -0.27", "H 2.75 0.24 -0.20", "H 4.56 -2.57 -0.44", "O 3.72 -2.93 -0.75", "O -1.58 -0.75 -2.59", "O -4.10 -0.92 -1.83", "O -0.34 3.70 -0.48", "O 0.19 0.45 -0.88", "O 2.45 2.13 -2.26", "O 1.29 5.41 -1.81", "Si -0.05 -0.34 -2.27", "O -3.54 3.53 -0.83", "H -5.50 -3.60 -0.42", "O -5.61 -2.64 -0.46", "Si 3.78 1.29 -1.88", "O -2.94 1.43 -2.38", "O -2.00 -5.85 -0.48", "O 0.75 -1.75 -2.30", "O -0.41 -4.10 -1.80", "H -3.75 5.93 -0.39", "Si 0.02 4.41 -1.90", "O 5.05 2.29 -1.80", "Si -3.06 -0.13 -2.78", "Si -5.37 -1.92 -1.89", "O 5.56 6.72 -0.82"]}}, "orbital_levels_from_the_vacuum_eV": {"about": "A thin slab's edges differ from a thick crystal's, and may be those of either face. An empty level within 1.2 eV of the vacuum is left out.", "r²SCAN+rVV10": {"clean_slab_over_the_whole_zone": {"highest_filled": -8.31, "lowest_empty": -1.59}, "free_adsorbate": {"highest_filled": -4.72}, "with_the_adsorbate_on_the_mesh": {"highest_filled": -4.72, "shares_of_those_on_the_adsorbate": [0.99]}}, "HSE06": {"clean_slab_over_the_whole_zone": {"highest_filled": -9.17, "lowest_empty": -1.4}, "free_adsorbate": {"highest_filled": -5.27}, "with_the_adsorbate_on_the_mesh": {"highest_filled": -5.26, "shares_of_those_on_the_adsorbate": [0.99]}}}, "runs_below": "They are those on the slab with its adsorbate, and any that ran out of memory. The references' had like inputs, and are left out with their warnings. The first steps were stopped after six on purpose, which the DFT code can call a failure.", "run_times": ["relaxations with a learned potential, and not DFT (185 atoms): 95 s on one shared H100.", "search for poses with the learned potential PET-MAD-S 1.6.0 and D3 (185 atoms): 6,035 s on 16 vCPUs (AMD EPYC).", "r²SCAN+rVV10 first steps from several poses in the DFT code, 3 runs (185 atoms): 288 to 744 s each on 8 vCPUs (AMD EPYC).", "r²SCAN+rVV10 relaxation, 3 runs (185 atoms): 235 to 432 s each on 8 vCPUs (AMD EPYC).", "run in the DFT code that needed more memory, 4 runs: 68 to 175 s each on 8 vCPUs (AMD EPYC).", "r²SCAN+rVV10 single point, 3 runs (185 atoms): 91 to 197 s each on 16 vCPUs (AMD EPYC).", "rev-vdW-DF2 and RPBE single points (185 atoms): 112 s on 8 vCPUs (AMD EPYC).", "HSE06 single point (185 atoms): 14 s on one H200.", "ωB97M-V single point (185 atoms): 23 s on one H200."]}